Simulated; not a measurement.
{"formula": "Y3Mg3Pd2Cu", "space_group": "P-62m", "property": "relaxed structure and formation energy", "method": {"name": "r²SCAN", "program": "dft", "known_error": "On alloys and other crystals with few anions or none in our tests, it missed measured formation enthalpies by 0.05 eV per atom and volumes by 1.5% on average. Its competing phases and elements may have used one too. Put on one zero, their energies agreed within 0.13 meV per atom in nine of ten, but about one magnetic run in fifty ended in another state."}, "notes": ["A learned potential took the relaxation's first steps, and DFT finished it. No distortion of lower symmetry was looked for, except any that an order of spins or orbitals brings, so the crystal may be unstable against one.", "The hull is built from a list of measured and predicted phases of these elements, in the same method. Most of those were relaxed by a learned potential and then loosely by DFT, which in a few left the potential's cell as it was.", "In our tests the cohesive energies of 22 transition metals missed by 0.4 eV per atom on average, and a compound carries its elements' errors in proportion.", "The states at the Fermi level are averaged over about 0.1 eV.", "Our list of phases has no other structure of this formula, so none was compared."], "values": {"formation_energy_eV_per_atom": -0.531, "energy_above_hull_meV_per_atom": 0, "cohesive_energy_eV_per_atom": 3.82, "band_gap_eV": 0.0, "states_at_fermi_level_per_eV_per_atom": 0.77, "unenhanced_sommerfeld_coefficient_mJ_per_K2_per_mol_of_atoms": 1.8, "density_g_per_cm3": 5.29, "volume_Å3_per_atom": 21.47, "magnetic_order": "none", "dimensions_of_bonding": 3, "is_polar": false, "nearest_neighbours_Å": {"Mg–Cu": 2.68, "Mg–Pd": 2.91, "Y–Pd": 3.0}, "neighbours": {"Y": "4 Pd at 3.00 Å, 1 Cu at 3.11 Å and 6 Mg (2 at 3.25 and 4 at 3.35 Å)", "Mg": "2 Cu at 2.68 Å, 2 Pd at 2.91 Å, 2 Mg at 3.14 Å and 6 Y (2 at 3.25 and 4 at 3.35 Å)", "Pd": "3 Mg at 2.91 Å and 6 Y at 3.00 Å", "Cu": "6 Mg at 2.68 Å and 3 Y at 3.11 Å"}, "shortest_distances_of_other_pairs_Å": {"Y–Y": 3.92, "Pd–Pd": 3.96, "Cu–Cu": 3.96}, "lowest_mixture_of_other_formulas": [{"formula": "YMgPd", "space_group": "P-62m", "share_of_atoms": 0.667, "formation_energy_eV_per_atom": -0.688, "structure_is_from": "the Materials Project"}, {"formula": "Y2MgCu2", "space_group": "P4/mbm", "share_of_atoms": 0.212, "formation_energy_eV_per_atom": -0.232, "structure_is_from": "the Materials Project"}, {"formula": "Y5Mg13Cu5", "space_group": "Cmcm", "share_of_atoms": 0.122, "formation_energy_eV_per_atom": -0.157, "structure_is_from": "the Materials Project"}], "energy_above_that_mixture_meV_per_atom": -5}, "structure": {"cell": {"a": 7.507, "c": 3.959}, "sites": [["Y", "3f", 0.4144, 0, 0], ["Mg", "3g", 0.7585, 0, 0.5], ["Pd", "2d", "1/3", "2/3", 0.5], ["Cu", "1a", 0, 0, 0]], "relaxed_in": "r²SCAN", "before_relaxation": {"source": "a calculated one from the Open Quantum Materials Database", "space_group": "P-62m", "cell": {"a": 7.453, "c": 4.039}, "sites": [["Y", "3f", 0.4114, 0, 0], ["Mg", "3g", 0.7556, 0, 0.5], ["Pd", "2d", "1/3", "2/3", 0.5], ["Cu", "1a", 0, 0, 0]]}}, "notes_on_the_results": {"notes": ["The formation energy is relative to hcp Y (ferromagnetic in r²SCAN, unlike the real metal; the moments lower it by about 40 meV per atom), hcp Mg, fcc Pd (ferromagnetic in r²SCAN, unlike the real metal; the moments lower it by about 10 meV per atom) and fcc Cu.", "The relaxed crystal is itself among the listed phases, one from OQMD.", "No lower state came from starting with parallel or opposed spins."]}, "run_times": {"relaxation_and_ground_state": ["The learned potential PET-MAD, first guess at the structure, which DFT may not use (9 atoms): 12 s on 4 vCPUs (AMD EPYC).", "r²SCAN single point, 10 runs (9 atoms): from 9 s (225 k-points, light settings) to 35 s (225 k-points, spin-polarised, light settings) on 4 vCPUs (AMD EPYC), summing to 3.4 min.", "r²SCAN single point, 4 runs (18 atoms, spin-polarised, light settings): from 16 s (5×5×5 k-mesh) to 43 s (162 k-points) on 16 vCPUs (AMD EPYC), summing to 2.0 min.", "r²SCAN relaxation (9 atoms, 250 k-points, 6 steps): 29 s on 4 vCPUs (AMD EPYC).", "r²SCAN relaxation (9 atoms, 588 k-points, 7 steps): 19 s on 16 vCPUs (AMD EPYC).", "r²SCAN single point with band energies (9 atoms, 270 k-points, bands at 128 k-points): 19 s on 16 vCPUs (AMD EPYC).", "Together these used 59 vCPU-minutes."]}}